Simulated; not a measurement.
{"formula": "PrCo3P2", "space_group": "Pmmn", "property": "orbital make-up of the electronic states", "method": {"name": "r²SCAN, with Löwdin's projections of the states", "program": "our DFT code", "known_error": "In our tests on 61 crystals, our DFT code and VASP agreed within 0.05 eV on a centre and 1 point on a share nine times in ten, but another choice of orbitals often changes a share by 10 to 60% of itself, and typically moves a centre by 0.1 eV, or by 0.3 for an early metal's d and 0.7 for a metal's p."}, "notes": ["Our DFT code projects the states on free atoms' orbitals, made orthogonal by Löwdin's method, and our own script averages over energy, so counts and shares are approximate.", "A shell's centre is the mean energy of the middle 80% of its filled states, over all its element's atoms, and its marks are the means around their 10% and 90% points. Its count includes its share of the bonds, so a formally empty shell has one too.", "Energies are from the Fermi level, and states are counted down to −12 eV, or −17 for Pr 5d and P 3p. A shell may have gaps between its marks, so its centre is a mean and needn't be a level. Weight in a distant band can pull a mark far out, and the centre too.", "Densities of states are of both spins, and are converged to about 5%, except beside narrow peaks and in dips. Those at the Fermi level are averaged over about 0.1 eV, so beside a steep edge they take in its tail.", "The rest of the states lies in shells that aren't named, such as most elements' outer s, or in no orbital, as between the atoms. Most metals' empty p shells aren't projected on, so their neighbours' counts and shares take in part of that weight.", "The d shell of Pr is wide enough to take in part of the neighbours' states, so its weight in the filled states and at the Fermi level can be too high.", "The remaining notes are on the crystal's structure and ground state.", "Pr is calculated as trivalent, with its 4f electrons held in the core, so their moment and levels are left out. Its PAW file is pslibrary's, regenerated with an added f projector that was set by agreement with VASP.", "r²SCAN puts the magnetic metals Cr, Fe and Co too low in energy beside many of their compounds, so one that has been made can seem unstable, most of all where that element is among its competing phases.", "r²SCAN can give a metal moments that are too large, or that the real one lacks, and can choose the wrong order."], "values": {"filled_shells": {"Pr 5d": {"electrons_per_atom": 2.6, "centre_eV": -3.09, "lower_mark_eV": null, "upper_mark_eV": -0.5}, "Co 3d": {"electrons_per_atom": 7.9, "centre_eV": -2.06, "lower_mark_eV": -4.5, "upper_mark_eV": -0.7}, "P 3p": {"electrons_per_atom": 3.7, "centre_eV": -4.78, "lower_mark_eV": -6.5, "upper_mark_eV": -2.2}}, "states_at_the_fermi_level_per_eV_per_atom": 0.49, "mean_states_per_eV_per_atom_in_ranges_from_the_fermi_level": {"−1.5 to 0 eV": 1.15, "−0.3 to 0 eV": 0.54, "0 to 0.3 eV": 0.48, "0 to 1.5 eV": 0.55}, "shares_at_the_fermi_level_percent": {"Co 3d": 63, "Pr 5d": 16, "P 3p": 14, "the rest": 7}, "states_at_the_fermi_level_per_eV_per_atom_of_its_element": {"Pr 5d": 0.46, "Co 3d": 0.62, "P 3p": 0.21}}, "structure": {"origin_choice": 2, "cell": {"a": 3.793, "b": 10.593, "c": 12.417}, "sites": [["Pr", "2a", 0.25, 0.25, 0.0181], ["Pr", "4e", 0.25, 0.0647, 0.2934], ["Co", "2a", 0.25, 0.25, 0.4863], ["Co", "2b", 0.25, 0.75, 0.3501], ["Co", "2b", 0.25, 0.75, 0.7958], ["Co", "4e", 0.25, 0.1353, 0.785], ["Co", "4e", 0.25, 0.5478, 0.0712], ["Co", "4e", 0.25, 0.5837, 0.5039], ["P", "2b", 0.25, 0.75, 0.1647], ["P", "2b", 0.25, 0.75, 0.6131], ["P", "4e", 0.25, 0.0981, 0.601], ["P", "4e", 0.25, 0.5512, 0.8884]], "relaxed_in": "r²SCAN", "starting_structure": "a calculated one from the Materials Project"}, "ground_state": {"method": "r²SCAN", "program": "our DFT code", "energy_above_hull_meV_per_atom": 47, "magnetic_order_without_4f_moments": "ferrimagnetic"}, "notes_on_the_results": {"notes": ["Part of Pr 5d lies far down, among the s bands, which pull its lower mark down to −9.0 eV, so that isn't given as a value.", "Within 1.5 eV of the Fermi level the density of states, per eV and atom and averaged over about 0.1 eV, is highest (1.85) at −1.35 eV. It stays above half of that from −2.83 to −0.53 eV, which reaches beyond those 1.5 eV. Within 1.5 eV of the Fermi level it is lowest (0.43) at +0.80 eV."]}, "run_times": {"this_property": ["Our DFT code, r²SCAN single point with density of states, with its SCF unconverged (36 atoms, 108 k-points, 714-point k-mesh for the density of states, spin-polarised): 11 min on 16 vCPUs (Intel Xeon).", "Our DFT code, r²SCAN single point with density of states (36 atoms, 108 k-points, 714-point k-mesh for the density of states, spin-polarised): 12 min on 32 vCPUs (Intel Xeon).", "Together these used 9.3 vCPU-hours."]}}